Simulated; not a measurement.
{"formula": "Na4TeO5", "space_group": "P-1", "property": "Seebeck coefficient against doping and temperature", "of": {"carriers": "electrons"}, "method": {"name": "Boltzmann equation at a constant relaxation time, on HSE06's bands with spin–orbit coupling, as our own script fitted them to its levels and r²SCAN's", "program": "The DFT code and BoltzTraP2 26.3.1", "known_error": "In our only tests with gaps over 1 eV in r²SCAN, on three oxides and TiCoSb, whose gaps reach 2.2 eV, it fell short of all 14 measured coefficients, typically by a third."}, "notes": ["BoltzTraP2 interpolated the bands from 202 k-points that symmetry leaves distinct, and misses further points near the edges by about 1 meV.", "Each mass is that of one parabolic band with as many electrons and the same conductivity or Seebeck coefficient.", "The values without an axis are for grains of all orientations side by side. In so low a symmetry the axes are the conductivity's principal ones, which are found anew at each doping and temperature.", "While one sign of carrier conducts, the coefficient depends on how the relaxation time changes with energy, and not on its length. The second set of values has scattering in proportion to the density of states, which in doped crystals missed measurements by more, nearly always falling short, and sometimes had the wrong sign.", "The highest power factor is sought among the dopings of 10¹⁷ to 10²¹ per cm³ that give the coefficient the carriers' own sign, and leave the Fermi level within 0.5 eV of the gap.", "Doping only moves the Fermi level in the static crystal's bands, which is crude at 10²¹ per cm³. Phonon drag and polarons are left out, and whether the crystal can be so doped or so heated isn't calculated.", "The remaining notes are on the crystal's structure and ground state.", "The gap in r²SCAN is typically 20 to 30% too narrow, by our tests."], "caution": "Some of these results are doubtful; see the notes after them.", "structure": {"cell": {"a": 5.673, "b": 5.7, "c": 8.502, "alpha": 101.64, "beta": 108.89, "gamma": 102.53}, "sites": [["Na", "1a", 0, 0, 0], ["Na", "1g", 0, 0.5, 0.5], ["Na", "2i", 0.1878, 0.4825, 0.9009], ["Na", "2i", 0.1969, 0.0031, 0.4009], ["Na", "2i", 0.3833, 0.5038, 0.3035], ["Te", "2i", 0.4011, 0.9944, 0.7967], ["O", "2i", 0.0659, 0.7771, 0.7603], ["O", "2i", 0.2428, 0.2099, 0.6861], ["O", "2i", 0.2579, 0.7862, 0.1541], ["O", "2i", 0.4096, 0.7752, 0.5979], ["O", "2i", 0.4239, 0.1933, 0.0378]], "relaxed_in": "r²SCAN", "starting_structure": "a measured one from the Crystallography Open Database"}, "values": {"net_doping_per_cm3": [1e+18, 1e+19, 1e+20, 1e+21], "seebeck_coefficient_microvolt_per_K": {"300 K": [-391, -201, -63, null], "600 K": [-482, -287, -116, null], "900 K": [-536, -339, -158, null]}, "seebeck_coefficient_with_scattering_by_density_of_states_microvolt_per_K": {"300 K": [-341, -158, -38, null], "600 K": [-431, -238, -77, null], "900 K": [-482, -287, -111, null]}, "seebeck_coefficient_by_axis_microvolt_per_K": {"best conducting": {"300 K": [-391, -202, -63, null], "600 K": [-482, -287, -117, null], "900 K": [-537, -340, -159, null]}, "second": {"300 K": [-391, -201, -63, null], "600 K": [-482, -287, -116, null], "900 K": [-536, -339, -157, null]}, "third": {"300 K": [-390, -201, -63, null], "600 K": [-481, -286, -116, null], "900 K": [-535, -339, -157, null]}}, "conductivity_over_relaxation_time_1e18_per_ohm_m_s": {"300 K": [0.061, 0.61, 5.7, null], "600 K": [0.059, 0.58, 5.5, null], "900 K": [0.056, 0.56, 5.3, null]}, "conductivity_over_relaxation_time_by_axis_1e18_per_ohm_m_s": {"best conducting": {"300 K": [0.065, 0.65, 6.1, null], "600 K": [0.063, 0.63, 6.0, null], "900 K": [0.06, 0.6, 5.8, null]}, "second": {"300 K": [0.064, 0.63, 5.9, null], "600 K": [0.061, 0.61, 5.7, null], "900 K": [0.058, 0.58, 5.5, null]}, "third": {"300 K": [0.054, 0.54, 5.0, null], "600 K": [0.052, 0.51, 4.9, null], "900 K": [0.049, 0.49, 4.7, null]}}, "fermi_level_above_the_conduction_band_bottom_eV": {"300 K": [-0.05, 0.02, 0.16, null], "600 K": [-0.16, -0.03, 0.15, null], "900 K": [-0.29, -0.11, 0.12, null]}, "conductivity_mass_in_electron_masses": {"300 K": [0.46, 0.46, 0.5, null], "600 K": [0.48, 0.48, 0.51, null], "900 K": [0.5, 0.51, 0.53, null]}, "seebeck_mass_in_electron_masses": {"300 K": [0.45, 0.45, 0.46, null], "600 K": [0.46, 0.46, 0.47, null], "900 K": [0.46, 0.46, 0.47, null]}, "highest_power_factor_over_relaxation_time_1e10_W_per_m_K2_s": {"300 K": 2.8, "600 K": 7.6, "900 K": 13}, "doping_at_that_power_factor_per_cm3": {"300 K": 3e+19, "600 K": 7e+19, "900 K": 1e+20}, "seebeck_coefficient_at_that_power_factor_microvolt_per_K": {"300 K": -130, "600 K": -136, "900 K": -137}, "gap_of_these_bands_eV": 4.03}, "ground_state": {"method": "r²SCAN", "program": "dft", "energy_above_hull_meV_per_atom": 0, "magnetic_order": "none"}, "notes_on_the_results": {"notes": ["The bands are r²SCAN's, corrected by a fit to HSE06's own levels at 40 k-points. Near the edges the fit misses a point that is left out of it by about 2 meV, on average.", "The bands have a gap of 4.03 eV, against a gap of 2.91 eV in r²SCAN with spin–orbit coupling.", "Within 0.3 eV of their bottom, the conduction bands have minima at Γ (one valley).", "A null Seebeck coefficient at one doping is where the Fermi level would lie over 0.5 eV beyond the gap, which wasn't calculated."]}, "run_times": {"this_property": ["r²SCAN+SOC single point with band energies, 6 runs (20 atoms, 48 k-points): from 25 s (bands at 10 k-points) to 37 s (bands at 56 k-points) on 16 vCPUs (AMD EPYC), summing to 3.3 min.", "Gaussian-process model of a hybrid's correction to the bands, 3 runs: 2 s each on 4 vCPUs (AMD EPYC), summing to 6 s.", "HSE06+SOC single point with band energies, 3 runs (20 atoms, 18 k-points, light settings): from 57 s (bands at 9 k-points) to 2.0 min (bands at 12 k-points) on 16 vCPUs (AMD EPYC), summing to 4.4 min.", "BoltzTraP2, band interpolation and Boltzmann transport (20 atoms, 14 bands, 202 irreducible k-points): 8 s on 4 vCPUs (AMD EPYC).", "BoltzTraP2, band interpolation and search for valleys (20 atoms, 14 bands, 202 irreducible k-points): 4 s on 4 vCPUs (AMD EPYC).", "Together these used 2.1 vCPU-hours."]}}